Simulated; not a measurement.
{"material": "amorphous SiO₂/largely crystalline HfO₂ with an oxide layer of 50% Lu and 50% Tl", "family": "dipole layers between amorphous silica and largely crystalline hafnia", "design": {"dopant": "Tl", "codopant": "Lu", "share": 50}, "added_cations_1e14_per_cm2": {"Lu": 3.63, "Tl": 3.63}, "method": "Learned potentials made this structure. NEP89 quenched the two films, and PET-MAD relaxed them, and then, with every mass set to 25 u, melted the middle of the stack at 5000 K, held it at 3200 K for 4.5 ps, cooled it to 1400 K in 9 ps and then to 100 K, and relaxed it. r²SCAN at 500 eV (PAW, Γ point, dipole correction) then relaxed it for up to 12 steps, towards 0.12 eV/Å. Atoms tagged 0 stayed where the potentials put them, and those tagged 2 moved as one body. The undoped stacks' and crystalline oxides' values were calculated beforehand in the DFT code, with the same PAW files. A threshold shift is the vacuum step of a blank, which is the same stack with a layer of HfO₂, less this stack's.", "check_against_measurements": "This method missed its check: for six elements, differences between mean shifts were 0.32 V off, where 0.25 was allowed and predicting no change gives 0.44. That supports a large change's direction, and not its size. The other quantities are unchecked. No measured shift was compared for Lu. No measured shift was compared for Tl.", "limits": "There is no silicon channel, gate metal or fixed charge, and the layer was put at the interface by hand. The potentials have no explicit long-range electrostatics. PET-MAD's energies favour large dipoles more than r²SCAN's do, so it probably exaggerates differences between layers. The slab's free faces can set its gap. The melt's height is fixed by an assumed volume for each oxide, which the added thickness mostly repeats.", "note": "This is one small glass. Its step scatters from glass to glass by 0.6 to 1.2 V, depending on the layer, so only the mean of many is a prediction. A state's shares are as the DFT code divides it among the atoms, and another division would give other shares.", "zero_of_the_shifts": "The blank only adds HfO₂ to HfO₂, which should shift nothing, yet its vacuum step lies 0.26 ± 0.05 V from that of the stack with no layer, for an unknown cause. So the zero of these shifts is unsure by about that much, and those from the blank were mostly more negative than the measured ones.", "threshold_shift_of_all_cells_V": {"mean": -0.734, "standard_error": 0.084, "cells": 125, "mean_from_the_stack_with_no_layer": -0.454}, "r2SCAN": {"vacuum_step_hafnia_less_silica_eV": -0.746, "slab_gap_eV": 3.39, "highest_filled_state_shares": {"Si": 0.0, "O": 0.84, "Hf": 0.01, "Lu": 0.15, "Tl": 0.01}, "lowest_empty_state_shares": {"Si": 0.04, "O": 0.39, "Hf": 0.03, "Lu": 0.01, "Tl": 0.53}, "threshold_shift_V": -1.033, "largest_force_left_eV_per_angstrom": 0.079, "dopants": {"Lu": {"effective_coordination_number": 4.57, "oxygen_bond_angstrom": 2.153, "share_of_its_oxygens_on_Si": 0.26, "share_of_its_oxygens_on_Hf": 0.68}, "Tl": {"effective_coordination_number": 4.14, "oxygen_bond_angstrom": 2.766, "share_of_its_oxygens_on_Si": 0.25, "share_of_its_oxygens_on_Hf": 0.75}}, "Si_O_Si_bridges": 45, "oxygens_on_one_Si": 6, "O_O_bonds": 0}, "structure_from_the_learned_potentials": {"cell_angstrom": [10.5, 10.5, 29.0], "elements": "Si O O Si O O O O O O O O O O Si O O O O Si O Si O Si O O O Si O O Si O Si Si O O O O O Si O O Si Si Si Si Si O O O O O O Si Si O O O Si Si Si Si O O O O O O Si Si O O O O O Hf O O Hf Hf O O O Hf Hf O Hf O Hf O O Hf O O O O O O O O O O Hf Hf O Hf O Hf Hf Hf O O Hf O O O O O O O O Hf O O O O O O Hf O O Hf O Hf Hf O Hf O Hf Hf Hf O O O O Lu Tl Tl Tl O O O O O O Lu O Lu Tl Lu", "tags": "0110000011001011011111110101001001100110111010111110011011000011000001101222211212122212221112222212212111211111211122111211212112221111222121221111111111111111", "positions_angstrom": [[5.218, 5.362, 7.899], [4.316, 5.06, 14.478], [7.338, 3.472, 9.17], [4.324, 3.213, 6.01], [1.137, 1.319, 5.826], [6.629, 0.207, 6.028], [0.399, 10.289, 7.98], [4.559, 6.758, 7.34], [0.977, 5.164, 9.219], [2.754, 1.417, 12.431], [2.836, 3.386, 5.368], [2.194, 7.564, 6.556], [1.039, 8.589, 9.893], [7.838, 1.337, 8.145], [1.293, 3.512, 9.103], [8.641, 5.453, 9.825], [4.456, 1.588, 6.139], [9.024, 8.971, 9.717], [8.203, 7.062, 11.59], [9.989, 1.402, 11.784], [5.738, 5.527, 9.445], [4.398, 9.842, 9.292], [3.543, 0.266, 10.29], [6.437, 2.888, 12.172], [0.028, 6.51, 5.407], [9.613, 0.832, 13.2], [10.154, 7.907, 7.561], [8.677, 8.531, 11.295], [5.563, 3.87, 5.134], [4.366, 4.037, 7.432], [1.996, 2.762, 11.883], [4.326, 9.26, 6.187], [7.028, 4.199, 5.836], [9.851, 4.849, 8.954], [10.11, 8.748, 12.097], [3.38, 8.829, 8.552], [7.637, 2.713, 6.044], [5.474, 8.996, 10.115], [4.957, 3.029, 12.82], [1.472, 2.885, 6.104], [5.564, 7.445, 12.153], [7.413, 9.466, 11.816], [5.867, 8.94, 11.698], [0.607, 7.782, 6.238], [3.867, 3.641, 13.863], [0.201, 0.11, 6.358], [0.872, 9.376, 11.316], [6.79, 4.477, 11.574], [0.391, 2.766, 12.036], [7.482, 2.708, 13.332], [2.296, 9.322, 12.133], [1.792, 2.91, 7.696], [9.182, 0.542, 6.047], [7.144, 4.83, 10.0], [7.626, 1.956, 9.661], [9.522, 5.233, 7.457], [6.395, 1.901, 10.835], [2.278, 3.058, 10.299], [10.381, 8.952, 8.793], [7.81, 1.194, 6.544], [5.103, 0.162, 6.58], [3.623, 8.076, 7.126], [10.164, 3.232, 9.136], [8.84, 1.629, 10.663], [5.194, 0.178, 8.188], [0.514, 9.245, 5.523], [6.644, 5.122, 7.131], [0.252, 3.848, 5.631], [9.777, 5.136, 5.87], [3.399, 0.043, 11.889], [2.582, 3.939, 12.845], [8.309, 4.967, 5.148], [10.251, 7.455, 16.768], [5.413, 8.479, 22.042], [5.414, 5.76, 21.857], [1.916, 7.015, 23.439], [1.915, 5.761, 21.857], [3.371, 2.723, 15.086], [9.015, 5.746, 19.776], [5.411, 1.759, 23.43], [7.31, 10.088, 20.18], [3.661, 0.466, 23.795], [7.191, 7.796, 16.815], [7.162, 9.597, 22.327], [0.163, 4.352, 22.345], [1.91, 3.234, 22.048], [5.246, 6.01, 15.96], [7.159, 2.906, 23.865], [8.91, 1.759, 23.433], [8.912, 3.238, 22.052], [3.046, 1.315, 18.197], [4.085, 1.479, 16.482], [8.976, 9.921, 18.138], [7.162, 8.161, 23.861], [1.906, 0.511, 21.844], [8.917, 5.765, 21.863], [8.909, 0.512, 21.844], [1.915, 8.481, 22.041], [8.55, 7.555, 19.176], [0.16, 2.906, 23.866], [5.411, 0.508, 21.843], [3.953, 10.325, 15.482], [3.662, 4.349, 22.337], [1.958, 0.328, 19.558], [9.707, 2.675, 16.249], [5.146, 5.772, 19.71], [3.664, 8.163, 23.86], [1.87, 5.331, 19.585], [8.561, 6.448, 16.253], [10.246, 3.203, 18.038], [6.074, 7.22, 14.642], [8.406, 2.39, 18.878], [5.414, 7.013, 23.44], [5.253, 5.037, 17.878], [5.852, 2.208, 16.764], [1.422, 4.346, 17.914], [7.159, 0.465, 23.8], [3.666, 5.718, 23.812], [0.388, 1.626, 19.164], [7.034, 5.004, 16.003], [0.427, 6.796, 19.545], [3.664, 9.598, 22.323], [7.1, 4.876, 20.029], [0.042, 4.362, 20.195], [7.164, 5.718, 23.817], [3.647, 4.442, 20.246], [8.914, 8.484, 22.049], [0.154, 9.784, 20.192], [9.046, 0.685, 19.713], [5.413, 3.233, 22.046], [0.171, 5.718, 23.82], [1.909, 1.759, 23.432], [1.859, 9.239, 18.201], [3.903, 8.536, 18.44], [7.117, 8.912, 18.521], [4.144, 7.59, 16.632], [0.164, 9.599, 22.325], [0.158, 0.464, 23.8], [8.916, 7.016, 23.446], [10.438, 8.411, 18.462], [7.162, 4.352, 22.342], [3.598, 9.755, 20.157], [3.66, 2.907, 23.861], [0.168, 8.162, 23.859], [3.285, 6.762, 19.224], [7.195, 6.196, 13.133], [2.023, 8.723, 15.146], [0.904, 4.745, 15.174], [5.411, 1.612, 19.71], [5.662, 7.678, 19.306], [8.901, 6.242, 14.396], [0.559, 0.427, 10.994], [8.981, 4.959, 17.869], [4.827, 10.014, 12.47], [5.435, 9.789, 17.758], [6.965, 3.695, 17.703], [7.306, 10.463, 15.248], [8.453, 1.522, 14.765], [3.506, 6.499, 11.178], [5.804, 9.187, 15.543]]}, "structure_after_r2SCAN": {"cell_angstrom": [10.5, 10.5, 29.0], "elements": "Si O O Si O O O O O O O O O O Si O O O O Si O Si O Si O O O Si O O Si O Si Si O O O O O Si O O Si Si Si Si Si O O O O O O Si Si O O O Si Si Si Si O O O O O O Si Si O O O O O Hf O O Hf Hf O O O Hf Hf O Hf O Hf O O Hf O O O O O O O O O O Hf Hf O Hf O Hf Hf Hf O O Hf O O O O O O O O Hf O O O O O O Hf O O Hf O Hf Hf O Hf O Hf Hf Hf O O O O Lu Tl Tl Tl O O O O O O Lu O Lu Tl Lu", "tags": "0110000011001011011111110101001001100110111010111110011011000011000001101222211212122212221112222212212111211111211122111211212112221111222121221111111111111111", "positions_angstrom": [[5.218, 5.362, 7.899], [4.243, 5.032, 14.433], [7.33, 3.463, 9.165], [4.324, 3.213, 6.01], [1.137, 1.319, 5.826], [6.629, 0.207, 6.028], [0.399, 10.289, 7.98], [4.559, 6.758, 7.34], [0.963, 5.136, 9.236], [2.723, 1.377, 12.433], [2.836, 3.386, 5.368], [2.194, 7.564, 6.556], [1.042, 8.589, 9.885], [7.838, 1.337, 8.145], [1.266, 3.487, 9.102], [8.627, 5.444, 9.822], [4.456, 1.588, 6.139], [9.026, 8.936, 9.721], [8.218, 7.024, 11.629], [9.947, 1.368, 11.802], [5.731, 5.518, 9.443], [4.399, 9.839, 9.292], [3.54, 0.249, 10.296], [6.388, 2.852, 12.144], [0.028, 6.51, 5.407], [9.562, 0.8, 13.217], [10.154, 7.907, 7.561], [8.682, 8.493, 11.304], [5.563, 3.87, 5.134], [4.366, 4.037, 7.432], [1.964, 2.708, 11.867], [4.326, 9.26, 6.187], [7.028, 4.199, 5.836], [9.838, 4.835, 8.954], [10.118, 8.71, 12.098], [3.38, 8.829, 8.552], [7.637, 2.713, 6.044], [5.493, 9.005, 10.099], [4.916, 3.011, 12.791], [1.472, 2.885, 6.104], [5.567, 7.434, 12.114], [7.423, 9.441, 11.798], [5.875, 8.936, 11.68], [0.607, 7.782, 6.238], [3.806, 3.607, 13.836], [0.201, 0.11, 6.358], [0.869, 9.356, 11.317], [6.768, 4.436, 11.555], [0.355, 2.732, 12.051], [7.439, 2.654, 13.296], [2.298, 9.287, 12.121], [1.792, 2.91, 7.696], [9.182, 0.542, 6.047], [7.131, 4.819, 9.993], [7.608, 1.945, 9.657], [9.522, 5.233, 7.457], [6.36, 1.876, 10.801], [2.239, 2.988, 10.283], [10.381, 8.952, 8.793], [7.81, 1.194, 6.544], [5.103, 0.162, 6.58], [3.623, 8.076, 7.126], [10.137, 3.213, 9.112], [8.818, 1.613, 10.664], [5.194, 0.178, 8.188], [0.514, 9.245, 5.523], [6.644, 5.122, 7.131], [0.252, 3.848, 5.631], [9.777, 5.136, 5.87], [3.395, 0.013, 11.895], [2.549, 3.91, 12.79], [8.309, 4.967, 5.148], [10.022, 7.452, 16.742], [5.199, 8.433, 22.009], [5.2, 5.714, 21.825], [1.702, 6.968, 23.407], [1.701, 5.715, 21.825], [3.32, 2.664, 15.033], [8.814, 5.679, 19.755], [5.197, 1.713, 23.398], [7.095, 10.036, 20.149], [3.447, 0.42, 23.763], [6.936, 7.646, 16.838], [6.948, 9.551, 22.295], [-0.051, 4.306, 22.313], [1.696, 3.188, 22.016], [5.119, 5.971, 15.957], [6.945, 2.86, 23.832], [8.696, 1.713, 23.401], [8.698, 3.191, 22.02], [2.867, 1.214, 18.125], [3.958, 1.391, 16.436], [8.752, 9.858, 18.111], [6.948, 8.115, 23.829], [1.692, 0.464, 21.812], [8.702, 5.719, 21.831], [8.695, 0.466, 21.812], [1.7, 8.435, 22.009], [8.342, 7.487, 19.167], [-0.054, 2.86, 23.834], [5.197, 0.462, 21.811], [3.81, 10.276, 15.388], [3.448, 4.303, 22.305], [1.758, 0.259, 19.501], [9.534, 2.589, 16.219], [4.94, 5.707, 19.679], [3.45, 8.116, 23.828], [1.668, 5.273, 19.548], [8.386, 6.371, 16.277], [10.088, 3.15, 18.006], [5.977, 7.145, 14.609], [8.234, 2.342, 18.852], [5.199, 6.967, 23.408], [5.08, 4.978, 17.848], [5.739, 2.1, 16.726], [1.239, 4.279, 17.9], [6.945, 0.418, 23.768], [3.452, 5.672, 23.78], [0.197, 1.556, 19.108], [6.878, 4.917, 15.982], [0.214, 6.727, 19.506], [3.449, 9.551, 22.291], [6.896, 4.81, 19.997], [-0.164, 4.298, 20.164], [6.95, 5.672, 23.785], [3.442, 4.388, 20.214], [8.7, 8.438, 22.017], [-0.054, 9.733, 20.156], [8.844, 0.629, 19.677], [5.199, 3.187, 22.014], [-0.043, 5.672, 23.788], [1.695, 1.713, 23.4], [1.65, 9.166, 18.162], [3.703, 8.466, 18.407], [6.906, 8.839, 18.512], [3.964, 7.537, 16.585], [-0.05, 9.553, 22.293], [-0.056, 0.418, 23.768], [8.702, 6.97, 23.413], [10.221, 8.352, 18.453], [6.948, 4.305, 22.31], [3.399, 9.706, 20.112], [3.446, 2.861, 23.829], [-0.047, 8.116, 23.827], [3.082, 6.699, 19.172], [7.12, 6.143, 13.13], [1.839, 8.655, 15.186], [0.331, 4.434, 14.708], [5.189, 1.523, 19.663], [5.442, 7.627, 19.302], [8.808, 6.086, 14.423], [0.528, 0.403, 11.014], [8.805, 4.903, 17.834], [4.834, 9.996, 12.459], [5.246, 9.729, 17.709], [6.789, 3.617, 17.693], [7.204, 10.282, 15.154], [8.302, 1.41, 14.767], [3.464, 6.479, 11.328], [5.634, 9.103, 15.502]]}, "run_times": ["melt and quench of 2 cells with the learned potential PET-MAD, 64 runs (160 atoms): 1,968 to 5,215 s each on 4 vCPUs (AMD EPYC, Intel Xeon).", "r²SCAN relaxation, 125 runs (160 atoms): 128 to 1,288 s each on 16 vCPUs (AMD EPYC, Intel Xeon).", "HSE06 single point, 4 runs (160 atoms): 514 to 918 s each on 16 vCPUs (AMD EPYC, Intel Xeon)."]}